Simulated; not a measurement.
{"formula": "KLi6BiO6", "space_group": "R-3m", "property": "effective masses", "method": {"name": "r²SCAN without spin–orbit coupling or phonons, as the bare bands' conductivity masses, averaged over each edge's carriers at 300 K", "program": "The DFT code and BoltzTraP2 26.3.1", "known_error": "In our tests against HSE06 with spin–orbit coupling, r²SCAN's mean masses were 8% off for the electrons of 12 semiconductors and 13% off for the holes of nine, which were mostly too light."}, "notes": ["A carrier's mass is the harmonic mean over directions.", "The distance to the next band is the least at one k-point, among the states within 0.1 eV of the edge.", "Spin–orbit coupling on its heavy atoms can change the masses markedly.", "Coordinates of k are in the reciprocal axes of the conventional cell.", "The remaining notes are on the crystal's structure and ground state.", "The gap in r²SCAN is typically 20 to 30% too narrow, by our tests."], "caution": "Some of these results are doubtful; see the notes after them.", "values": {"electron_mass_mₑ": 0.57, "electron_masses_by_direction_mₑ": {"in the ab plane": 0.54, "along c": 0.64}, "electron_density_of_states_mass_mₑ": 0.55, "effective_density_of_conduction_states_at_300_K_per_cm3": 1e+19, "conduction_bottom_at": "Γ", "distance_to_the_next_conduction_band_eV": 4.39, "hole_mass_mₑ": 1.7, "hole_masses_by_direction_mₑ": {"in the ab plane": 1.8, "along c": 1.4}, "hole_density_of_states_mass_mₑ": 5.1, "effective_density_of_valence_states_at_300_K_per_cm3": 2.9e+20, "valence_top_at": "Γ", "distance_to_the_next_valence_band_eV": 0.06}, "structure": {"cell": {"a": 8.399, "c": 7.287}, "sites": [["K", "3a", 0, 0, 0], ["Li", "18g", 0.3448, 0, 0.5], ["Bi", "3b", 0, 0, 0.5], ["O", "18h", 0.1237, 0.8763, 0.6557]], "relaxed_in": "r²SCAN", "starting_structure": "a measured one from the Crystallography Open Database"}, "ground_state": {"method": "r²SCAN", "program": "dft", "energy_above_hull_meV_per_atom": 0, "magnetic_order": "none"}, "notes_on_the_results": {"notes": ["HSE06 puts the valence top at zone-boundary point k = (0.5, 0.5, 0), so the holes' masses may differ from these."]}, "run_times": {"this_property": ["r²SCAN single point with band energies (14 atoms, 80 k-points, bands at 52 k-points): 11 s on 4 vCPUs (AMD EPYC).", "r²SCAN single point with band energies, 4 runs (14 atoms, 80 k-points): from 9 s (bands at 258 k-points) to 13 s (bands at 270 k-points) on 16 vCPUs (AMD EPYC), summing to 43 s.", "BoltzTraP2, band interpolation and Boltzmann transport (14 atoms, 5 bands, 548 irreducible k-points): 7 s on 4 vCPUs (AMD EPYC).", "Together these used 13 vCPU-minutes."]}}